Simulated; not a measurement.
{"formula": "RbAgSe4", "space_group": "P2_12_12_1", "property": "spin–orbit splittings at the band edges", "method": {"name": "r²SCAN with spin–orbit coupling", "program": "dft", "known_error": "In our tests on 11 semiconductors with no atom heavier than tellurium, r²SCAN's split-off energies were typically 5% under the measured ones (in Carrier and Wei, arXiv:cond-mat/0403409), while its gaps are usually too narrow, and its spin splittings have had only one test against measurement (Sakano et al., arXiv:1205.3005)."}, "notes": ["The bands, and so the gap, were made self-consistent with spin–orbit coupling, with no atom moved.", "Coordinates of k are in the reciprocal axes of the conventional cell.", "The remaining notes are on the crystal's structure and ground state.", "r²SCAN+rVV10 puts Cu's and Ag's filled d levels too high, so such a compound's gap is typically 0.6 to 1.1 eV too narrow, and can close."], "structure": {"cell": {"a": 5.765, "b": 8.852, "c": 13.274}, "sites": [["Rb", "4a", 0.1654, 0.055, 0.3388], ["Ag", "4a", 0.0353, 0.1349, 0.0661], ["Se", "4a", 0.0873, 0.5799, 0.9227], ["Se", "4a", 0.1301, 0.6825, 0.6153], ["Se", "4a", 0.135, 0.3626, 0.8168], ["Se", "4a", 0.1917, 0.8617, 0.1034]], "relaxed_in": "r²SCAN+rVV10", "starting_structure": "a measured one from the Crystallography Open Database"}, "values": {"r²SCAN_gap_without_the_coupling_eV": 1.38, "r²SCAN_gap_with_the_coupling_eV": 1.35, "valence_top_at": "near k = (0.46, 0, 0)", "conduction_bottom_at": "near k = (0.46, 0, 0)", "valence_spin_splitting_meV": 20, "valence_spin_splitting_coefficient_α_eV_Å": 0.24, "conduction_spin_splitting_meV": 1}, "measured": ["Measured: band gap 1.58 eV (optical diffuse reflectance)."], "ground_state": {"method": "r²SCAN+rVV10", "program": "dft", "energy_above_hull_meV_per_atom": 0, "magnetic_order": "none"}, "notes_on_the_results": {"notes": ["Without the coupling, neither edge is a threefold level that lies clear of the other bands, so no split-off energy is given.", "Spins at the valence edge: the band's two branches lie 20 meV apart. The edge lies 0.045 Å⁻¹ from the zone-boundary point k = (0.5, 0, 0), where time reversal makes them meet, and 4.2 meV higher than the band there. Near that point they part by 2αk, with a linear coefficient α of 0.24 eV Å along [1 0 0] and next to nothing across it. The spins keep mostly to one axis, along [1 0 0]. Their component along it makes up 100% of their squared length, with each direction of k weighted by its splitting squared. Rashba's pattern makes up 0% of the spins' squared length, with the same weights.", "Spins at the conduction edge: the band's two branches lie within 1 meV of each other. The edge lies 0.045 Å⁻¹ from the zone-boundary point k = (0.5, 0, 0), where time reversal makes them meet, and 15 meV lower than the band there. That is more than the splitting, so the edge has been moved by something else, and no linear coefficient describes it."]}, "run_times": {"this_property": ["r²SCAN single point (24 atoms, 16 k-points): 30 s on 4 vCPUs (AMD EPYC).", "r²SCAN single point (24 atoms, 60 k-points): 22 s on 16 vCPUs (AMD EPYC).", "r²SCAN single point with band energies, 2 runs (24 atoms, 16 k-points): 21 s (bands at 21 k-points) and 38 s (bands at 43 k-points) on 16 vCPUs (AMD EPYC).", "r²SCAN single point with band energies (24 atoms, 16 k-points, bands at 6 k-points): 36 s on 4 vCPUs (AMD EPYC).", "r²SCAN+SOC single point with band energies (24 atoms, 16 k-points, with a search for the band edges over many further k-points): 4.3 min on 16 vCPUs (AMD EPYC).", "Together these used 95 vCPU-minutes."]}}